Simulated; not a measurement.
{"series": "Lone atoms going under Mo(321)", "what_changes": "the guest", "about": "These values are gathered from the members' own records, and the series may have further members that aren't given here. A pair of members is compared in the methods that have both. The methods disagree on it if two put it in opposite orders, each by more than any stated margin, and it's otherwise too close to tell if one is within that margin. Signs are counted likewise. A percentage is null where the mean size is within the margin. Agreement between methods doesn't show that they're right.", "quantities": [{"quantity": "the shallow state's energy over that on the face, in eV", "methods_and_checks": ["Plane-wave PAW DFT in VASP 6.6.1, with its usual datasets at 450 eV. rev-vdW-DF2 made the structures, from the proposals of the learned potential PET-MAD. RPBE, BEEF-vdW and r²SCAN+rVV10 are single points on those, with all lengths scaled to each one's own lattice. The face is an ideal one, in a small cell with no other defect, and energies are electronic unless they say otherwise. The shallow zone is the first 2 to 3 Å under the face, and the deep one the next as many. The values are for one atom going under, while any others stay on the face. Our check against measurements, mostly quoted ones, had only lone atoms in pure metals, with no halogen and only two on a lattice site. It added the interstitials' zero-point energies. For the deepest H's energy against the enthalpy of solution in the bulk, in 14 cases (H), rev-vdW-DF2 was off by a mean 0.11 eV (24% of their mean size), and by 21% in the changes between them, which met our mark. The first figure is 42% in RPBE, 52% in BEEF-vdW and 23% in r²SCAN+rVV10. For the face's state against the deepest, beside the enthalpy of segregation, in 15 cases (C, S, Si and H), rev-vdW-DF2 was off by a mean 0.29 eV (23% of their mean size), and by 56% in the changes between them, which missed our mark. The first figure is 25% in RPBE, 25% in BEEF-vdW and 30% in r²SCAN+rVV10. Those on a lattice site were off by 0.70 eV (50%) and 0.75 eV (79%), against measurements that we had marked beforehand as weak. For the barriers against measured ones, most of which are of diffusion in the bulk and were set beside the inner hop's, in 15 cases (C, H, N and O), rev-vdW-DF2 was off by a mean 0.24 eV (18% of their mean size), and by 34% in the changes between them, which missed our mark. The first figure is 17% in RPBE, 19% in BEEF-vdW and 19% in r²SCAN+rVV10."], "members": [{"member": "H", "rev-vdW-DF2": 1.33, "RPBE": 1.35, "BEEF-vdW": 1.38, "r²SCAN+rVV10": 1.42}, {"member": "B", "rev-vdW-DF2": 1.0, "RPBE": 0.95, "BEEF-vdW": 0.96, "r²SCAN+rVV10": 1.16}, {"member": "C", "rev-vdW-DF2": 0.7, "RPBE": 0.78, "BEEF-vdW": 0.8, "r²SCAN+rVV10": 0.84}, {"member": "N", "rev-vdW-DF2": 1.49, "RPBE": 1.64, "BEEF-vdW": 1.64, "r²SCAN+rVV10": 1.59}, {"member": "F", "note": "The shallow state has one of the film's atoms 1.3 Å off its site, so its energy includes that rearrangement.", "rev-vdW-DF2": 5.35, "RPBE": 5.64, "BEEF-vdW": 5.51, "r²SCAN+rVV10": 5.6}], "agreement": {"margin": 0.05, "all methods": {"on_each_member's_sign": {"agree": 5, "disagree": 0}, "on_each_pair's_order": {"agree": 10, "disagree": 0}}, "RPBE against rev-vdW-DF2": {"on_each_member's_sign": {"agree": 5, "disagree": 0}, "on_each_pair's_order": {"agree": 10, "disagree": 0}, "mean_difference": 0.098, "mean_absolute_difference_as_percent_of_the_mean_size": 6.0, "mean_absolute_difference_in_changes_between_members_as_percent_of_their_mean_size": 8.3}, "BEEF-vdW against rev-vdW-DF2": {"on_each_member's_sign": {"agree": 5, "disagree": 0}, "on_each_pair's_order": {"agree": 10, "disagree": 0}, "mean_difference": 0.084, "mean_absolute_difference_as_percent_of_the_mean_size": 5.1, "mean_absolute_difference_in_changes_between_members_as_percent_of_their_mean_size": 5.1}, "r²SCAN+rVV10 against rev-vdW-DF2": {"on_each_member's_sign": {"agree": 5, "disagree": 0}, "on_each_pair's_order": {"agree": 10, "disagree": 0}, "mean_difference": 0.148, "mean_absolute_difference_as_percent_of_the_mean_size": 7.5, "mean_absolute_difference_in_changes_between_members_as_percent_of_their_mean_size": 3.9}}}, {"quantity": "the deep state's energy over that on the face, in eV", "methods_and_checks": ["Plane-wave PAW DFT in VASP 6.6.1, with its usual datasets at 450 eV. rev-vdW-DF2 made the structures, from the proposals of the learned potential PET-MAD. RPBE, BEEF-vdW and r²SCAN+rVV10 are single points on those, with all lengths scaled to each one's own lattice. The face is an ideal one, in a small cell with no other defect, and energies are electronic unless they say otherwise. The shallow zone is the first 2 to 3 Å under the face, and the deep one the next as many. The values are for one atom going under, while any others stay on the face. Our check against measurements, mostly quoted ones, had only lone atoms in pure metals, with no halogen and only two on a lattice site. It added the interstitials' zero-point energies. For the deepest H's energy against the enthalpy of solution in the bulk, in 14 cases (H), rev-vdW-DF2 was off by a mean 0.11 eV (24% of their mean size), and by 21% in the changes between them, which met our mark. The first figure is 42% in RPBE, 52% in BEEF-vdW and 23% in r²SCAN+rVV10. For the face's state against the deepest, beside the enthalpy of segregation, in 15 cases (C, S, Si and H), rev-vdW-DF2 was off by a mean 0.29 eV (23% of their mean size), and by 56% in the changes between them, which missed our mark. The first figure is 25% in RPBE, 25% in BEEF-vdW and 30% in r²SCAN+rVV10. Those on a lattice site were off by 0.70 eV (50%) and 0.75 eV (79%), against measurements that we had marked beforehand as weak. For the barriers against measured ones, most of which are of diffusion in the bulk and were set beside the inner hop's, in 15 cases (C, H, N and O), rev-vdW-DF2 was off by a mean 0.24 eV (18% of their mean size), and by 34% in the changes between them, which missed our mark. The first figure is 17% in RPBE, 19% in BEEF-vdW and 19% in r²SCAN+rVV10."], "members": [{"member": "H", "rev-vdW-DF2": 1.31, "RPBE": 1.32, "BEEF-vdW": 1.36, "r²SCAN+rVV10": 1.39}, {"member": "B", "rev-vdW-DF2": 1.68, "RPBE": 1.56, "BEEF-vdW": 1.58, "r²SCAN+rVV10": 1.86}, {"member": "C", "rev-vdW-DF2": 1.23, "RPBE": 1.24, "BEEF-vdW": 1.27, "r²SCAN+rVV10": 1.38}, {"member": "N", "rev-vdW-DF2": 1.88, "RPBE": 1.98, "BEEF-vdW": 1.98, "r²SCAN+rVV10": 2.01}, {"member": "F", "note": "The shallow state has one of the film's atoms 1.3 Å off its site, so its energy includes that rearrangement.", "rev-vdW-DF2": 5.94, "RPBE": 6.17, "BEEF-vdW": 6.06, "r²SCAN+rVV10": 6.13}, {"member": "Si", "note": "The deep state isn't the lowest that was found. A structure with one of the film's atoms moved by over 1.5 Å lies 5.15 eV lower, in rev-vdW-DF2 on the structures' mesh, and such structures weren't sought for themselves. The top before the deep state has a whole plane of the film shifted sideways by 0.3 Å, so its energy may depend on the slab's size. The top before the deep state may be too high, as another route couldn't be settled in DFT. Its proposed saddle didn't converge.", "rev-vdW-DF2": 6.79, "RPBE": 6.48, "BEEF-vdW": 6.53, "r²SCAN+rVV10": 7.13}, {"member": "S", "note": "The deep state isn't the lowest that was found. A structure with one of the film's atoms moved by over 1.5 Å lies 1.28 eV lower, in rev-vdW-DF2 on the structures' mesh, and such structures weren't sought for themselves. The top before the deep state is mainly a motion of other atoms than the one that goes in, so its prefactors are rough.", "rev-vdW-DF2": 6.38, "RPBE": 6.24, "BEEF-vdW": 6.33, "r²SCAN+rVV10": 6.77}], "agreement": {"margin": 0.05, "all methods": {"on_each_member's_sign": {"agree": 7, "disagree": 0}, "on_each_pair's_order": {"agree": 20, "disagree": 0, "too_close_to_tell": 1}}, "RPBE against rev-vdW-DF2": {"on_each_member's_sign": {"agree": 7, "disagree": 0}, "on_each_pair's_order": {"agree": 21, "disagree": 0}, "mean_difference": -0.0314, "mean_absolute_difference_as_percent_of_the_mean_size": 3.6, "mean_absolute_difference_in_changes_between_members_as_percent_of_their_mean_size": 7.2}, "BEEF-vdW against rev-vdW-DF2": {"on_each_member's_sign": {"agree": 7, "disagree": 0}, "on_each_pair's_order": {"agree": 21, "disagree": 0}, "mean_difference": -0.0143, "mean_absolute_difference_as_percent_of_the_mean_size": 2.9, "mean_absolute_difference_in_changes_between_members_as_percent_of_their_mean_size": 5.3}, "r²SCAN+rVV10 against rev-vdW-DF2": {"on_each_member's_sign": {"agree": 7, "disagree": 0}, "on_each_pair's_order": {"agree": 20, "disagree": 0, "too_close_to_tell": 1}, "mean_difference": 0.209, "mean_absolute_difference_as_percent_of_the_mean_size": 5.8, "mean_absolute_difference_in_changes_between_members_as_percent_of_their_mean_size": 4.5}}}, {"quantity": "the barrier from the face to the shallow state, in eV", "methods_and_checks": ["Plane-wave PAW DFT in VASP 6.6.1, with its usual datasets at 450 eV. rev-vdW-DF2 made the structures, from the proposals of the learned potential PET-MAD. RPBE, BEEF-vdW and r²SCAN+rVV10 are single points on those, with all lengths scaled to each one's own lattice. The face is an ideal one, in a small cell with no other defect, and energies are electronic unless they say otherwise. The shallow zone is the first 2 to 3 Å under the face, and the deep one the next as many. The values are for one atom going under, while any others stay on the face. Our check against measurements, mostly quoted ones, had only lone atoms in pure metals, with no halogen and only two on a lattice site. It added the interstitials' zero-point energies. For the deepest H's energy against the enthalpy of solution in the bulk, in 14 cases (H), rev-vdW-DF2 was off by a mean 0.11 eV (24% of their mean size), and by 21% in the changes between them, which met our mark. The first figure is 42% in RPBE, 52% in BEEF-vdW and 23% in r²SCAN+rVV10. For the face's state against the deepest, beside the enthalpy of segregation, in 15 cases (C, S, Si and H), rev-vdW-DF2 was off by a mean 0.29 eV (23% of their mean size), and by 56% in the changes between them, which missed our mark. The first figure is 25% in RPBE, 25% in BEEF-vdW and 30% in r²SCAN+rVV10. Those on a lattice site were off by 0.70 eV (50%) and 0.75 eV (79%), against measurements that we had marked beforehand as weak. For the barriers against measured ones, most of which are of diffusion in the bulk and were set beside the inner hop's, in 15 cases (C, H, N and O), rev-vdW-DF2 was off by a mean 0.24 eV (18% of their mean size), and by 34% in the changes between them, which missed our mark. The first figure is 17% in RPBE, 19% in BEEF-vdW and 19% in r²SCAN+rVV10."], "members": [{"member": "H", "rev-vdW-DF2": 1.44, "RPBE": 1.45, "BEEF-vdW": 1.48, "r²SCAN+rVV10": 1.53}, {"member": "B", "rev-vdW-DF2": 2.12, "RPBE": 2.0, "BEEF-vdW": 2.03, "r²SCAN+rVV10": 2.31}, {"member": "C", "rev-vdW-DF2": 1.78, "RPBE": 1.74, "BEEF-vdW": 1.77, "r²SCAN+rVV10": 1.89}, {"member": "N", "rev-vdW-DF2": 2.34, "RPBE": 2.43, "BEEF-vdW": 2.44, "r²SCAN+rVV10": 2.52}, {"member": "F", "note": "The shallow state has one of the film's atoms 1.3 Å off its site, so its energy includes that rearrangement.", "rev-vdW-DF2": 5.71, "RPBE": 5.98, "BEEF-vdW": 5.84, "r²SCAN+rVV10": 5.92}], "agreement": {"margin": 0.05, "all methods": {"on_each_member's_sign": {"agree": 5, "disagree": 0}, "on_each_pair's_order": {"agree": 10, "disagree": 0}}, "RPBE against rev-vdW-DF2": {"on_each_member's_sign": {"agree": 5, "disagree": 0}, "on_each_pair's_order": {"agree": 10, "disagree": 0}, "mean_difference": 0.042, "mean_absolute_difference_as_percent_of_the_mean_size": 4.0, "mean_absolute_difference_in_changes_between_members_as_percent_of_their_mean_size": 10.0}, "BEEF-vdW against rev-vdW-DF2": {"on_each_member's_sign": {"agree": 5, "disagree": 0}, "on_each_pair's_order": {"agree": 10, "disagree": 0}, "mean_difference": 0.034, "mean_absolute_difference_as_percent_of_the_mean_size": 2.8, "mean_absolute_difference_in_changes_between_members_as_percent_of_their_mean_size": 6.0}, "r²SCAN+rVV10 against rev-vdW-DF2": {"on_each_member's_sign": {"agree": 5, "disagree": 0}, "on_each_pair's_order": {"agree": 10, "disagree": 0}, "mean_difference": 0.156, "mean_absolute_difference_as_percent_of_the_mean_size": 5.8, "mean_absolute_difference_in_changes_between_members_as_percent_of_their_mean_size": 3.5}}}, {"quantity": "the barrier from the shallow state to the deep state, in eV", "methods_and_checks": ["Plane-wave PAW DFT in VASP 6.6.1, with its usual datasets at 450 eV. rev-vdW-DF2 made the structures, from the proposals of the learned potential PET-MAD. RPBE, BEEF-vdW and r²SCAN+rVV10 are single points on those, with all lengths scaled to each one's own lattice. The face is an ideal one, in a small cell with no other defect, and energies are electronic unless they say otherwise. The shallow zone is the first 2 to 3 Å under the face, and the deep one the next as many. The values are for one atom going under, while any others stay on the face. Our check against measurements, mostly quoted ones, had only lone atoms in pure metals, with no halogen and only two on a lattice site. It added the interstitials' zero-point energies. For the deepest H's energy against the enthalpy of solution in the bulk, in 14 cases (H), rev-vdW-DF2 was off by a mean 0.11 eV (24% of their mean size), and by 21% in the changes between them, which met our mark. The first figure is 42% in RPBE, 52% in BEEF-vdW and 23% in r²SCAN+rVV10. For the face's state against the deepest, beside the enthalpy of segregation, in 15 cases (C, S, Si and H), rev-vdW-DF2 was off by a mean 0.29 eV (23% of their mean size), and by 56% in the changes between them, which missed our mark. The first figure is 25% in RPBE, 25% in BEEF-vdW and 30% in r²SCAN+rVV10. Those on a lattice site were off by 0.70 eV (50%) and 0.75 eV (79%), against measurements that we had marked beforehand as weak. For the barriers against measured ones, most of which are of diffusion in the bulk and were set beside the inner hop's, in 15 cases (C, H, N and O), rev-vdW-DF2 was off by a mean 0.24 eV (18% of their mean size), and by 34% in the changes between them, which missed our mark. The first figure is 17% in RPBE, 19% in BEEF-vdW and 19% in r²SCAN+rVV10."], "members": [{"member": "H", "rev-vdW-DF2": 0.23, "RPBE": 0.21, "BEEF-vdW": 0.21, "r²SCAN+rVV10": 0.23}, {"member": "B", "rev-vdW-DF2": 1.93, "RPBE": 1.85, "BEEF-vdW": 1.87, "r²SCAN+rVV10": 2.04}, {"member": "C", "rev-vdW-DF2": 1.99, "RPBE": 1.9, "BEEF-vdW": 1.91, "r²SCAN+rVV10": 2.07}, {"member": "N", "rev-vdW-DF2": 1.33, "RPBE": 1.19, "BEEF-vdW": 1.21, "r²SCAN+rVV10": 1.4}, {"member": "F", "note": "The shallow state has one of the film's atoms 1.3 Å off its site, so its energy includes that rearrangement.", "rev-vdW-DF2": 0.84, "RPBE": 0.72, "BEEF-vdW": 0.75, "r²SCAN+rVV10": 0.74}], "agreement": {"margin": 0.05, "all methods": {"on_each_member's_sign": {"agree": 5, "disagree": 0}, "on_each_pair's_order": {"agree": 9, "disagree": 0, "too_close_to_tell": 1}}, "RPBE against rev-vdW-DF2": {"on_each_member's_sign": {"agree": 5, "disagree": 0}, "on_each_pair's_order": {"agree": 9, "disagree": 0, "too_close_to_tell": 1}, "mean_difference": -0.09, "mean_absolute_difference_as_percent_of_the_mean_size": 7.1, "mean_absolute_difference_in_changes_between_members_as_percent_of_their_mean_size": 6.1}, "BEEF-vdW against rev-vdW-DF2": {"on_each_member's_sign": {"agree": 5, "disagree": 0}, "on_each_pair's_order": {"agree": 9, "disagree": 0, "too_close_to_tell": 1}, "mean_difference": -0.074, "mean_absolute_difference_as_percent_of_the_mean_size": 5.9, "mean_absolute_difference_in_changes_between_members_as_percent_of_their_mean_size": 5.0}, "r²SCAN+rVV10 against rev-vdW-DF2": {"on_each_member's_sign": {"agree": 5, "disagree": 0}, "on_each_pair's_order": {"agree": 9, "disagree": 0, "too_close_to_tell": 1}, "mean_difference": 0.032, "mean_absolute_difference_as_percent_of_the_mean_size": 5.7, "mean_absolute_difference_in_changes_between_members_as_percent_of_their_mean_size": 10.8}}}, {"quantity": "the barrier from the face to the deep state, in eV", "methods_and_checks": ["Plane-wave PAW DFT in VASP 6.6.1, with its usual datasets at 450 eV. rev-vdW-DF2 made the structures, from the proposals of the learned potential PET-MAD. RPBE, BEEF-vdW and r²SCAN+rVV10 are single points on those, with all lengths scaled to each one's own lattice. The face is an ideal one, in a small cell with no other defect, and energies are electronic unless they say otherwise. The shallow zone is the first 2 to 3 Å under the face, and the deep one the next as many. The values are for one atom going under, while any others stay on the face. Our check against measurements, mostly quoted ones, had only lone atoms in pure metals, with no halogen and only two on a lattice site. It added the interstitials' zero-point energies. For the deepest H's energy against the enthalpy of solution in the bulk, in 14 cases (H), rev-vdW-DF2 was off by a mean 0.11 eV (24% of their mean size), and by 21% in the changes between them, which met our mark. The first figure is 42% in RPBE, 52% in BEEF-vdW and 23% in r²SCAN+rVV10. For the face's state against the deepest, beside the enthalpy of segregation, in 15 cases (C, S, Si and H), rev-vdW-DF2 was off by a mean 0.29 eV (23% of their mean size), and by 56% in the changes between them, which missed our mark. The first figure is 25% in RPBE, 25% in BEEF-vdW and 30% in r²SCAN+rVV10. Those on a lattice site were off by 0.70 eV (50%) and 0.75 eV (79%), against measurements that we had marked beforehand as weak. For the barriers against measured ones, most of which are of diffusion in the bulk and were set beside the inner hop's, in 15 cases (C, H, N and O), rev-vdW-DF2 was off by a mean 0.24 eV (18% of their mean size), and by 34% in the changes between them, which missed our mark. The first figure is 17% in RPBE, 19% in BEEF-vdW and 19% in r²SCAN+rVV10."], "members": [{"member": "Si", "note": "The deep state isn't the lowest that was found. A structure with one of the film's atoms moved by over 1.5 Å lies 5.15 eV lower, in rev-vdW-DF2 on the structures' mesh, and such structures weren't sought for themselves. The top before the deep state has a whole plane of the film shifted sideways by 0.3 Å, so its energy may depend on the slab's size. The top before the deep state may be too high, as another route couldn't be settled in DFT. Its proposed saddle didn't converge.", "rev-vdW-DF2": 6.85, "RPBE": 6.53, "BEEF-vdW": 6.6, "r²SCAN+rVV10": 7.2}, {"member": "S", "note": "The deep state isn't the lowest that was found. A structure with one of the film's atoms moved by over 1.5 Å lies 1.28 eV lower, in rev-vdW-DF2 on the structures' mesh, and such structures weren't sought for themselves. The top before the deep state is mainly a motion of other atoms than the one that goes in, so its prefactors are rough.", "rev-vdW-DF2": 6.57, "RPBE": 6.54, "BEEF-vdW": 6.72, "r²SCAN+rVV10": 7.2}], "agreement": {"margin": 0.05, "all methods": {"on_each_member's_sign": {"agree": 2, "disagree": 0}, "on_each_pair's_order": {"agree": 0, "disagree": 1}}, "RPBE against rev-vdW-DF2": {"on_each_member's_sign": {"agree": 2, "disagree": 0}, "on_each_pair's_order": {"agree": 0, "disagree": 0, "too_close_to_tell": 1}, "mean_difference": -0.175, "mean_absolute_difference_as_percent_of_the_mean_size": 2.6, "mean_absolute_difference_in_changes_between_members_as_percent_of_their_mean_size": 103.6}, "BEEF-vdW against rev-vdW-DF2": {"on_each_member's_sign": {"agree": 2, "disagree": 0}, "on_each_pair's_order": {"agree": 0, "disagree": 1}, "mean_difference": -0.05, "mean_absolute_difference_as_percent_of_the_mean_size": 3.0, "mean_absolute_difference_in_changes_between_members_as_percent_of_their_mean_size": 142.9}, "r²SCAN+rVV10 against rev-vdW-DF2": {"on_each_member's_sign": {"agree": 2, "disagree": 0}, "on_each_pair's_order": {"agree": 0, "disagree": 0, "too_close_to_tell": 1}, "mean_difference": 0.49, "mean_absolute_difference_as_percent_of_the_mean_size": 7.3, "mean_absolute_difference_in_changes_between_members_as_percent_of_their_mean_size": 100.0}}}]}